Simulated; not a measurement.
{"material": "amorphous SiO₂/largely crystalline HfO₂ with an oxide layer of 50% Al and 50% B", "family": "dipole layers between amorphous silica and largely crystalline hafnia", "design": {"dopant": "Al", "codopant": "B", "share": 50}, "added_cations_1e14_per_cm2": {"Al": 3.63, "B": 3.63}, "method": "Learned potentials made this structure. NEP89 quenched the two films, and PET-MAD relaxed them, and then, with every mass set to 25 u, melted the middle of the stack at 5000 K, held it at 3200 K for 4.5 ps, cooled it to 1400 K in 9 ps and then to 100 K, and relaxed it. r²SCAN at 500 eV (PAW, Γ point, dipole correction) then relaxed it for up to 12 steps, towards 0.12 eV/Å. Atoms tagged 0 stayed where the potentials put them, and those tagged 2 moved as one body. The undoped stacks' and crystalline oxides' values were calculated beforehand in the DFT code, with the same PAW files. A threshold shift is the vacuum step of a blank, which is the same stack with a layer of HfO₂, less this stack's.", "check_against_measurements": "This method missed its check: for six elements, differences between mean shifts were 0.32 V off, where 0.25 was allowed and predicting no change gives 0.44. That supports a large change's direction, and not its size. The other quantities are unchecked. Measured with Al alone, in other stacks: +40 mV for each 10¹⁴/cm² (Suarez-Segovia et al., IEEE Electron Device Letters), and +0.12 V for 0.56 nm of its oxide (Zheng et al., IEEE Transactions on Electron Devices, 2022). No measured shift was compared for B.", "limits": "There is no silicon channel, gate metal or fixed charge, and the layer was put at the interface by hand. The potentials have no explicit long-range electrostatics. PET-MAD's energies favour large dipoles more than r²SCAN's do, so it probably exaggerates differences between layers. The slab's free faces can set its gap. The melt's height is fixed by an assumed volume for each oxide, which the added thickness mostly repeats.", "note": "This is one small glass. Its step scatters from glass to glass by 0.6 to 1.2 V, depending on the layer, so only the mean of many is a prediction. A state's shares are as the DFT code divides it among the atoms, and another division would give other shares.", "zero_of_the_shifts": "The blank only adds HfO₂ to HfO₂, which should shift nothing, yet its vacuum step lies 0.26 ± 0.05 V from that of the stack with no layer, for an unknown cause. So the zero of these shifts is unsure by about that much, and those from the blank were mostly more negative than the measured ones.", "threshold_shift_of_all_cells_V": {"mean": 0.003, "standard_error": 0.094, "cells": 128, "mean_from_the_stack_with_no_layer": 0.268}, "r2SCAN": {"vacuum_step_hafnia_less_silica_eV": -1.872, "slab_gap_eV": 3.818, "highest_filled_state_shares": {"O": 0.95, "Si": 0.04, "Hf": 0.0, "B": 0.0, "Al": 0.01}, "lowest_empty_state_shares": {"O": 0.41, "Si": 0.0, "Hf": 0.59, "B": 0.0, "Al": 0.0}, "threshold_shift_V": 0.264, "largest_force_left_eV_per_angstrom": 0.108, "dopants": {"Al": {"effective_coordination_number": 4.23, "oxygen_bond_angstrom": 1.804, "share_of_its_oxygens_on_Si": 0.33, "share_of_its_oxygens_on_Hf": 0.67}, "B": {"effective_coordination_number": 2.85, "oxygen_bond_angstrom": 1.375, "share_of_its_oxygens_on_Si": 0.25, "share_of_its_oxygens_on_Hf": 0.75}}, "Si_O_Si_bridges": 43, "oxygens_on_one_Si": 10, "O_O_bonds": 0}, "structure_from_the_learned_potentials": {"cell_angstrom": [10.5, 10.5, 28.0], "elements": "O O O Si O Si O Si O O O Si Si O Si O Si O O Si O O O Si Si O O O Si Si O Si O Si O Si O Si O Si O O Si O Si O O O O Si O O O O O O O O O O Si O Si O Si O O O O O Si O Hf Hf O Hf O O O O O O Hf O Hf Hf O Hf O Hf O O O O O Hf Hf Hf O O Hf O Hf O O O O Hf Hf O O O Hf O O O Hf O O Hf O O O Hf O O O O O O Hf O Hf O O O Hf O O Hf O O Hf O O B B O O Al O Al B O O O O O O O Al B O Al", "tags": "11101001101000111110100100000011100101010110010010110101001111001000111022211212212212111122111211121212112121212212112221222121211121221212122111111111111111111111", "positions_angstrom": [[2.776, 5.727, 9.725], [1.593, 2.249, 12.683], [4.619, 0.351, 9.668], [3.048, 6.274, 8.234], [5.695, 5.603, 9.383], [3.704, 4.766, 5.768], [3.866, 1.414, 7.279], [4.288, 0.486, 11.264], [0.571, 9.221, 11.927], [5.513, 8.206, 5.154], [5.802, 3.855, 11.269], [8.765, 9.824, 6.086], [5.03, 0.634, 8.096], [2.208, 0.648, 5.33], [1.993, 8.904, 11.238], [5.494, 0.404, 12.388], [5.636, 7.101, 8.786], [8.551, 8.348, 11.471], [8.358, 1.489, 9.621], [8.962, 6.721, 6.278], [6.118, 8.148, 12.515], [8.94, 5.704, 7.557], [10.147, 10.12, 5.242], [3.057, 6.006, 11.289], [7.987, 1.631, 8.073], [7.657, 6.452, 5.307], [0.04, 3.918, 8.714], [5.44, 9.821, 7.204], [5.764, 9.775, 5.597], [8.961, 4.293, 8.354], [3.223, 9.86, 11.737], [7.125, 7.665, 11.275], [0.688, 1.258, 9.0], [3.611, 1.467, 5.678], [2.461, 5.691, 5.165], [3.415, 4.313, 15.6], [8.666, 0.412, 7.276], [8.759, 1.784, 11.169], [1.766, 6.825, 7.412], [0.76, 10.144, 8.877], [6.324, 6.992, 7.351], [7.996, 4.349, 9.645], [2.576, 3.031, 11.711], [6.371, 1.542, 8.146], [6.106, 6.777, 5.746], [9.162, 0.352, 11.792], [8.414, 3.063, 7.424], [5.112, 5.533, 5.342], [1.934, 9.345, 9.676], [1.471, 6.856, 5.803], [6.406, 8.07, 9.85], [9.914, 9.526, 9.56], [4.819, 0.511, 5.002], [2.826, 4.609, 12.079], [8.879, 8.308, 6.682], [3.964, 2.085, 11.614], [3.632, 4.993, 7.389], [3.628, 3.132, 5.356], [2.164, 7.334, 11.59], [10.07, 2.721, 10.984], [9.654, 9.476, 11.175], [7.306, 6.08, 11.4], [1.202, 9.896, 5.748], [1.726, 8.403, 5.269], [6.684, 4.89, 10.467], [1.096, 9.805, 7.353], [4.09, 7.516, 8.432], [7.354, 10.024, 5.27], [7.656, 2.332, 12.136], [2.053, 3.045, 10.184], [0.56, 2.725, 9.704], [10.402, 6.494, 5.536], [4.154, 9.476, 22.564], [9.41, 9.472, 22.576], [5.3, 0.723, 22.998], [2.905, 9.64, 18.9], [0.344, 3.436, 15.197], [0.374, 2.471, 21.18], [1.734, 7.611, 19.246], [5.626, 5.975, 21.179], [5.296, 4.226, 22.993], [4.694, 5.996, 17.672], [4.15, 5.973, 22.564], [8.156, 2.472, 20.993], [5.204, 9.843, 14.277], [1.491, 0.723, 21.462], [7.206, 5.995, 17.381], [0.703, 7.777, 17.376], [1.882, 0.785, 19.504], [8.632, 5.982, 18.8], [0.377, 9.473, 21.181], [8.151, 5.975, 20.993], [4.159, 0.782, 18.34], [9.506, 4.13, 18.791], [1.399, 2.158, 17.467], [1.486, 7.722, 21.458], [5.891, 4.345, 17.823], [2.842, 2.483, 18.86], [7.053, 7.8, 19.296], [2.86, 0.728, 22.937], [0.035, 0.746, 16.995], [0.053, 7.718, 22.991], [2.944, 5.805, 18.681], [5.296, 7.724, 22.995], [4.303, 3.925, 18.968], [5.626, 2.663, 14.032], [8.114, 0.724, 22.955], [5.741, 7.692, 17.631], [4.151, 2.473, 22.566], [1.291, 9.709, 17.613], [2.899, 5.97, 20.975], [7.16, 9.666, 14.935], [1.487, 4.221, 21.459], [2.905, 9.484, 20.976], [7.117, 4.285, 19.4], [5.631, 9.476, 21.185], [8.348, 2.428, 18.849], [9.027, 9.716, 16.577], [2.856, 4.225, 22.932], [9.408, 2.469, 22.576], [0.371, 5.97, 21.176], [9.555, 7.902, 18.719], [8.111, 7.724, 22.95], [6.742, 4.224, 21.475], [0.053, 4.22, 22.994], [4.391, 8.331, 18.85], [2.904, 2.471, 20.975], [9.527, 0.629, 18.87], [2.857, 7.725, 22.927], [6.916, 0.655, 19.318], [8.294, 9.517, 18.924], [10.265, 5.958, 17.232], [9.405, 5.97, 22.575], [3.592, 5.756, 14.948], [8.11, 4.223, 22.949], [8.16, 9.481, 20.994], [0.339, 3.927, 17.059], [0.057, 0.72, 22.996], [1.703, 4.246, 19.312], [6.746, 0.725, 21.479], [2.463, 7.006, 16.987], [5.63, 2.474, 21.186], [6.741, 7.724, 21.476], [1.858, 8.684, 15.223], [9.338, 2.354, 17.022], [4.885, 7.513, 12.658], [5.293, 2.392, 15.274], [4.153, 8.05, 13.67], [6.82, 9.71, 17.296], [3.323, 7.485, 15.332], [4.529, 6.555, 11.767], [5.955, 2.486, 12.352], [7.714, 9.71, 16.126], [5.387, 1.128, 15.849], [3.324, 10.442, 14.561], [4.794, 8.42, 15.982], [6.702, 2.457, 17.634], [2.505, 4.439, 16.992], [4.917, 3.581, 16.097], [2.955, 3.038, 14.785], [1.427, 2.315, 14.392], [2.094, 10.024, 14.942], [1.106, 0.568, 15.118], [5.832, 0.875, 17.682]]}, "structure_after_r2SCAN": {"cell_angstrom": [10.5, 10.5, 28.0], "elements": "O O O Si O Si O Si O O O Si Si O Si O Si O O Si O O O Si Si O O O Si Si O Si O Si O Si O Si O Si O O Si O Si O O O O Si O O O O O O O O O O Si O Si O Si O O O O O Si O Hf Hf O Hf O O O O O O Hf O Hf Hf O Hf O Hf O O O O O Hf Hf Hf O O Hf O Hf O O O O Hf Hf O O O Hf O O O Hf O O Hf O O O Hf O O O O O O Hf O Hf O O O Hf O O Hf O O Hf O O B B O O Al O Al B O O O O O O O Al B O Al", "tags": "11101001101000111110100100000011100101010110010010110101001111001000111022211212212212111122111211121212112121212212112221222121211121221212122111111111111111111111", "positions_angstrom": [[2.775, 5.828, 9.757], [1.738, 2.459, 12.689], [4.615, 0.356, 9.656], [3.048, 6.274, 8.234], [5.709, 5.646, 9.392], [3.704, 4.766, 5.768], [3.866, 1.414, 7.279], [4.328, 0.587, 11.239], [0.622, 9.36, 11.934], [5.513, 8.206, 5.154], [5.833, 3.914, 11.246], [8.765, 9.824, 6.086], [5.03, 0.634, 8.096], [2.208, 0.648, 5.33], [2.046, 9.022, 11.261], [5.612, 0.536, 12.281], [5.644, 7.132, 8.776], [8.683, 8.312, 11.394], [8.392, 1.53, 9.614], [8.962, 6.721, 6.278], [6.281, 8.275, 12.463], [8.94, 5.704, 7.557], [10.147, 10.12, 5.242], [3.134, 6.16, 11.294], [7.987, 1.631, 8.073], [7.657, 6.452, 5.307], [0.04, 3.918, 8.714], [5.44, 9.821, 7.204], [5.764, 9.775, 5.597], [8.961, 4.293, 8.354], [3.239, 10.017, 11.768], [7.219, 7.709, 11.214], [0.822, 1.305, 8.969], [3.611, 1.467, 5.678], [2.461, 5.691, 5.165], [3.798, 4.621, 15.522], [8.666, 0.412, 7.276], [8.814, 1.811, 11.154], [1.766, 6.825, 7.412], [0.834, 10.191, 8.871], [6.324, 6.992, 7.351], [8.02, 4.362, 9.653], [2.694, 3.183, 11.652], [6.371, 1.542, 8.146], [6.106, 6.777, 5.746], [9.075, 0.344, 11.787], [8.414, 3.063, 7.424], [5.112, 5.533, 5.342], [2.001, 9.397, 9.686], [1.471, 6.856, 5.803], [6.46, 8.108, 9.809], [9.977, 9.617, 9.557], [4.819, 0.511, 5.002], [2.971, 4.744, 12.063], [8.879, 8.308, 6.682], [4.032, 2.182, 11.554], [3.632, 4.993, 7.389], [3.628, 3.132, 5.356], [2.218, 7.46, 11.645], [10.185, 2.654, 10.989], [9.704, 9.526, 11.159], [7.348, 6.125, 11.376], [1.202, 9.896, 5.748], [1.726, 8.403, 5.269], [6.72, 4.938, 10.449], [1.096, 9.805, 7.353], [4.09, 7.516, 8.432], [7.354, 10.024, 5.27], [7.768, 2.468, 12.118], [2.111, 3.172, 10.154], [0.634, 2.756, 9.685], [10.402, 6.494, 5.536], [4.628, 9.923, 22.483], [9.884, 9.918, 22.495], [5.774, 1.17, 22.917], [3.33, 10.088, 18.832], [0.706, 3.845, 15.15], [0.848, 2.918, 21.099], [2.216, 8.054, 19.155], [6.1, 6.422, 21.098], [5.77, 4.672, 22.912], [5.133, 6.427, 17.636], [4.624, 6.419, 22.483], [8.63, 2.918, 20.912], [5.524, 10.104, 14.25], [1.966, 1.17, 21.381], [7.64, 6.406, 17.279], [1.158, 8.203, 17.26], [2.294, 1.235, 19.422], [9.066, 6.431, 18.697], [0.851, 9.919, 21.1], [8.626, 6.421, 20.912], [4.581, 1.241, 18.319], [9.933, 4.573, 18.732], [1.794, 2.591, 17.417], [1.96, 8.168, 21.377], [6.31, 4.752, 17.716], [3.275, 2.921, 18.776], [7.51, 8.207, 19.211], [3.334, 1.174, 22.856], [0.439, 1.171, 16.979], [0.528, 8.164, 22.91], [3.382, 6.216, 18.614], [5.77, 8.17, 22.914], [4.745, 4.348, 18.886], [5.786, 2.777, 13.955], [8.588, 1.17, 22.874], [6.195, 8.101, 17.528], [4.625, 2.919, 22.485], [1.696, 10.132, 17.573], [3.373, 6.416, 20.894], [7.517, 10.036, 14.86], [1.962, 4.668, 21.378], [3.379, 9.93, 20.896], [7.537, 4.726, 19.302], [6.106, 9.923, 21.104], [8.763, 2.874, 18.772], [9.402, 10.196, 16.49], [3.331, 4.671, 22.852], [9.882, 2.915, 22.495], [0.845, 6.417, 21.095], [10.002, 8.354, 18.602], [8.585, 8.17, 22.869], [7.216, 4.67, 21.394], [0.527, 4.667, 22.913], [4.869, 8.853, 18.689], [3.378, 2.917, 20.894], [9.938, 1.06, 18.829], [3.331, 8.172, 22.846], [7.342, 1.081, 19.245], [8.729, 9.938, 18.834], [10.68, 6.391, 17.162], [9.88, 6.416, 22.494], [3.966, 6.063, 14.865], [8.584, 4.669, 22.868], [8.634, 9.927, 20.913], [0.74, 4.359, 16.997], [0.532, 1.167, 22.916], [2.14, 4.685, 19.248], [7.22, 1.171, 21.398], [2.888, 7.346, 16.907], [6.104, 2.92, 21.105], [7.215, 8.171, 21.395], [2.171, 9.028, 15.245], [9.748, 2.789, 16.98], [5.006, 7.735, 12.608], [5.603, 2.648, 15.245], [4.317, 8.357, 13.6], [7.22, 10.102, 17.23], [3.669, 7.783, 15.261], [4.597, 6.769, 11.745], [6.056, 2.546, 12.282], [8.093, 10.136, 16.042], [5.75, 1.434, 15.884], [3.678, 10.758, 14.595], [5.201, 8.7, 15.839], [7.116, 2.863, 17.561], [2.94, 4.791, 16.94], [5.301, 3.902, 16.007], [3.274, 3.358, 14.733], [1.734, 2.664, 14.377], [2.435, 10.372, 14.954], [1.468, 0.923, 15.114], [6.251, 1.274, 17.667]]}, "run_times": ["melt and quench of 2 cells with the learned potential PET-MAD, 64 runs (164 atoms): 2,103 to 6,297 s each on 4 vCPUs (AMD EPYC, Intel Xeon).", "r²SCAN relaxation, 128 runs (164 atoms): 118 to 925 s each on 16 vCPUs (AMD EPYC, Intel Xeon).", "HSE06 single point, 4 runs (164 atoms): 369 to 558 s each on 16 vCPUs (AMD EPYC)."]}